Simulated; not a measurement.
{"formula": "Bi3FeO6", "space_group": "Cmc2_1", "property": "relaxed structure and formation energy", "method": {"name": "r²SCAN+U (U = 2.5 eV on Fe)", "program": "dft", "known_error": "On oxides and halides with a U in our tests, it missed measured formation enthalpies by 0.03 eV per atom and volumes by 1% on average. Its competing phases and elements may have used any of our builds. Put on one zero, their energies agreed within 0.13 meV per atom in nine of ten, but about one magnetic run in fifty ended in another state."}, "notes": ["A learned potential took the relaxation's first steps, and DFT finished it. No distortion of lower symmetry was looked for, except any that an order of spins or orbitals brings, so the crystal may be unstable against one.", "The values with spin–orbit coupling rest on a further run, with no atom moved and the spins started along c. All the others leave it out. In our tests on four compounds of Pb, formation energies lay 0.12 eV per atom below measured enthalpies on average without the coupling, and 0.03 below with it.", "The hull is built from a list of measured and predicted phases of these elements, in the same method. Most of those were relaxed by a learned potential and then loosely by DFT, which in a few left the potential's cell as it was.", "The energies of the metals with a U, and of O₂, F₂ and Cl₂, each have a shift that is fitted to measured formation enthalpies.", "A label such as Bi1 counts that element's sites, in the structure's order.", "The formation energy is relative to rhombohedral Bi, Fe's fitted energy and O₂'s fitted energy.", "Our list of phases has no other structure of this formula, so none was compared.", "In our tests on oxides, the gap in r²SCAN with a U missed measured ones by 0.5 eV on average, and was about as often too wide as too narrow.", "With spin–orbit coupling a gap in r²SCAN+U is usually too narrow, so it needn't be nearer the real one than the gap without.", "r²SCAN+U can choose the wrong magnetic order, or give one to a crystal that really has none."], "values": {"formation_energy_eV_per_atom": -1.385, "energy_above_hull_meV_per_atom": 70, "band_gap_eV": 2.28, "gap_is_direct": false, "least_direct_gap_eV": 2.55, "density_g_per_cm3": 8.38, "volume_Å3_per_atom": 15.43, "magnetic_order": "antiferromagnetic", "kind_of_order_is_decided_in_this_method": true, "net_moment_μB_per_formula_unit": 0.0, "formation_energy_with_spin_orbit_eV_per_atom": -1.243, "band_gap_with_spin_orbit_eV": 2.13, "dimensions_of_bonding": 3, "is_polar": true, "nearest_neighbours_Å": {"Fe–O": 1.87, "Bi–O": 2.17}, "neighbours": {"Bi1": "7 O at 2.17 to 2.83 Å", "Bi2": "6 O at 2.18 to 2.73 Å [1 more O at 3.04 Å]", "Fe": "4 O (1 at 1.87, 1 at 1.88 and 2 at 1.92 Å) [FeO₄, with angles of 94, 108, 112 and 133°]", "O1": "1 Fe at 1.87 Å and 3 Bi (1 at 2.32 and 2 at 2.55 Å)", "O2": "1 Fe at 1.88 Å and 2 Bi at 2.45 Å", "O3": "4 Bi (2 at 2.17 to 2.18 and 2 at 2.56 to 2.73 Å, the nearest two 132° apart)", "O4": "1 Fe at 1.92 Å and 3 Bi (1 at 2.27, 1 at 2.37 and 1 at 2.83 Å)"}, "shortest_distances_of_other_pairs_Å": {"Bi–Fe": 3.2, "Bi–Bi": 3.67}, "lowest_mixture_of_other_formulas": [{"formula": "Bi2O3", "space_group": "P2_1/c", "share_of_atoms": 0.75, "formation_energy_eV_per_atom": -1.373, "structure_is_from": "the Materials Project"}, {"formula": "Fe2O3", "space_group": "R-3c", "share_of_atoms": 0.25, "formation_energy_eV_per_atom": -1.703, "structure_is_from": "the Materials Project"}], "energy_above_that_mixture_meV_per_atom": 70}, "structure": {"cell": {"a": 9.514, "b": 11.79, "c": 5.501}, "sites": [["Bi", "4a", 0, 0.1028, 0], ["Bi", "8b", 0.193, 0.3836, -0.0131], ["Fe", "4a", 0, 0.3062, 0.5401], ["O", "4a", 0, 0.2743, 0.2079], ["O", "4a", 0, 0.442, 0.72], ["O", "8b", 0.1526, 0.0342, 0.2521], ["O", "8b", 0.163, 0.2468, 0.701]], "relaxed_in": "r²SCAN+U (U = 2.5 eV on Fe)", "before_relaxation": {"source": "a calculated one from the Alexandria database", "space_group": "Cmc2_1", "cell": {"a": 9.365, "b": 11.655, "c": 5.656}, "sites": [["Bi", "4a", 0, 0.1023, 0], ["Bi", "8b", 0.193, 0.3893, 0.0208], ["Fe", "4a", 0, 0.3087, 0.5604], ["O", "4a", 0, 0.2833, 0.2301], ["O", "4a", 0, 0.4527, 0.7161], ["O", "8b", 0.1559, 0.0186, 0.2609], ["O", "8b", 0.1607, 0.2409, 0.7219]]}}, "notes_on_the_results": {"notes": ["Through its 7 O, Bi1 shares edges with 8 Bi and 1 Fe, and corners with 2 Bi and 1 Fe. Through its 6 O, Bi2 shares edges with 4 Bi and 1 Fe, and corners with 5 Bi (Bi–O–Bi 104 to 137°) and 2 Fe. Through its 4 O, Fe shares edges with 3 Bi, and corners with 5 Bi.", "Occupations of the d shells' natural orbitals, out of 1 for each spin, with U = 2.5 eV on Fe: Fe, majority 1.00 × 2, 0.99 × 3 and minority 0.26, 0.21, 0.20, 0.13, 0.12.", "The band gap is indirect, from the zone-boundary point k = (0, 1, 0.5) to the zone-boundary point k = (0, 0, 0.5). The least direct gap lies at the zone-boundary point k = (0, 1, 0.5). Here k is in the reciprocal axes of the conventional cell."]}, "run_times": {"relaxation_and_ground_state": ["The learned potential PET-OMat, first guess at the structure, which DFT may not use (20 atoms): 10 s on 4 vCPUs (AMD EPYC).", "r²SCAN+U single point, 9 runs: from 15 s (20 atoms, 32 k-points, light settings) to 79 s (20 atoms, 120 k-points, spin-polarised) on 4 vCPUs, summing to 5.8 min.", "r²SCAN+U single point, 4 runs (40 atoms, spin-polarised, light settings): from 13 s (16 k-points) to 31 s (24 k-points) on 16 vCPUs, summing to 79 s.", "r²SCAN+U relaxation (20 atoms, 36 k-points, spin-polarised, 10 steps): 2.4 min on 4 vCPUs (Intel Xeon Platinum 8488C).", "r²SCAN+U single point with band energies, 3 runs (20 atoms, spin-polarised): from 21 s (24 k-points, bands at 12 k-points) to 2.7 min (120 k-points, bands at 10 k-points) on 4 vCPUs (Intel Xeon), summing to 5.6 min.", "r²SCAN+U+SOC single point with band energies (20 atoms, 24 k-points, bands at 12 k-points): 6.0 min on 4 vCPUs (Intel Xeon 6975P-C).", "r²SCAN+U+SOC single point with band energies (20 atoms, 24 k-points, with a search for the band edges over many further k-points): 22 min on 16 vCPUs (Intel Xeon Platinum 8259CL).", "Together these used 7.7 vCPU-hours."]}}